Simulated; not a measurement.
{"formula": "Cs2U2O7", "space_group": "C2/m", "property": "quasiparticle band gap", "method": {"name": "G₀W₀ from r²SCAN with the DFT code's correction for the incomplete basis, without phonons or spin–orbit coupling, but for the values that name the coupling", "program": "The DFT code, with the basis correction from", "known_error": "In our tests on 2 compounds of Ce, G₀W₀ from r²SCAN with the basis correction and the self-energy's diagonal alone was 0.5 eV (382%) wider than the one measured band gap, of 0.13 eV. It lay 0.07 eV below one measured optical gap (2%), which an exciton can lower. Spin–orbit coupling was included in those tests. No compound of uranium was in those tests."}, "notes": ["For the gap with spin–orbit coupling, each band edge is moved as the coupling moves it in r²SCAN.", "Excitons absorb light below this gap: by some tens of meV in a covalent semiconductor, by up to several tenths of an eV in an oxide, and by 1 to 4 eV where molecular ions or separate groups, such as NO₂⁻ or VO₄³⁻, hold them.", "Coordinates of k are in the reciprocal axes of the conventional cell."], "structure": {"cell": {"a": 14.574, "b": 4.338, "c": 7.552, "beta": 113.6}, "sites": [["Cs", "4i", 0.3977, 0, 0.5846], ["U", "4i", 0.1473, 0, 0.9917], ["O", "2a", 0, 0, 0], ["O", "4i", 0.089, 0, 0.7241], ["O", "4i", 0.1997, 0, 0.2591], ["O", "4i", 0.3094, 0, 0.0044]], "relaxed_in": "r²SCAN", "starting_structure": "a calculated one from the Materials Project"}, "values": {"band_gap_eV": 3.72, "gap_type": "direct, or nearly so", "valence_top_at": "Γ", "conduction_bottom_at": "Γ", "least_direct_gap_eV": 3.72, "numerical_error_eV": 0.25, "quasiparticle_weight_at_valence_top": 0.73, "quasiparticle_weight_at_conduction_bottom": 0.7, "gap_between_the_same_states_in_r²SCAN_eV": 1.93, "gap_between_the_same_states_with_bare_exchange_eV": 15.6, "band_gap_with_spin_orbit_eV": 3.19, "least_direct_gap_with_spin_orbit_eV": 3.19}, "ground_state": {"method": "r²SCAN", "program": "dft", "energy_above_hull_meV_per_atom": 7, "band_gap_eV": 1.93, "band_gap_with_spin_orbit_eV": 1.4, "magnetic_order": "none"}, "notes_on_the_results": {"notes": ["Other k-points, in another valley or along a flat band, lie so near an edge in energy that whether the gap is direct is too close to tell. Taken at face value, the valence band is 0.05 eV lower at a point near k = (0, 0.02, 0.28) than at Γ, and the conduction band is about as high at the zone-boundary point k = (0, 0, 0.5) as at Γ.", "On 30 k-points, with the screening and the empty bands cut off at 100 eV, G₀W₀'s gap is an unconverged 4.01 eV between the final edge states. Extrapolating the mesh, from 10 and 30 points, changes that by −0.01 eV. The DFT code's own correction for the incomplete basis, taken from two further runs on that finer mesh, one without it and one with it and with the program's own choice of bands and screening cutoff, changes it by −0.27 eV. The numerical error is about ±0.25 eV, mostly from the basis. The basis's share of that error isn't measured for this crystal, but is taken as 40% of the correction, and at least 0.25 eV.", "The compact f levels of uranium converge very slowly with the basis in GW, so where they form a band edge, the gap rests on the DFT code's correction for that basis, and may be off by a few tenths of an eV. Its accuracy isn't established for uranium, where the error may be larger.", "An empty f level of uranium may form the conduction bottom.", "As is usual, this G₀W₀ takes only the self-energy's diagonal, and linearises the quasiparticle equation. The weights Z are from the runs without the basis correction.", "The DFT code gives the quasiparticle levels and their correction for the basis, and our own scripts extrapolate them in k-points and interpolate them onto a denser mesh of k-points.", "The remaining notes are on the crystal's structure and ground state.", "The crystal lies 7 meV per atom above another structure of this formula, one built by analogy with a form of Ba₂U₂O₇, in space group Imma."]}, "run_times": {"this_property": ["G₀W₀@r²SCAN quasiparticle energies with their ground state (11 atoms, 10 k-points, 541 bands, 100 eV screening cutoff): 43 s on 4 vCPUs (Intel Xeon).", "G₀W₀@r²SCAN quasiparticle energies with their ground state (11 atoms, 30 k-points, 541 bands, 100 eV screening cutoff): 22 s on 16 vCPUs (Intel Xeon).", "r²SCAN single point with band energies (11 atoms, 48 k-points, bands at 9 k-points): 11 s on 4 vCPUs (Intel Xeon).", "G₀W₀@r²SCAN quasiparticle energies without the basis correction, with their ground state (11 atoms, 30 k-points, 541 bands, 100 eV screening cutoff): 93 s on 4 vCPUs (Intel Xeon).", "G₀W₀@r²SCAN quasiparticle energies with the basis correction, with their ground state (11 atoms, 30 k-points, 355 bands, 101 eV screening cutoff): 85 s on 4 vCPUs (Intel Xeon).", "r²SCAN+SOC single point with band energies (11 atoms, 48 k-points, with a search for the band edges over many further k-points): 8 s on 16 vCPUs (AMD EPYC).", "Together these used 23 vCPU-minutes."]}}